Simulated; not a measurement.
{"formula": "Sc2Pd5Ge", "space_group": "Pbam", "property": "relaxed structure and formation energy", "method": {"name": "r²SCAN", "program": "dft", "known_error": "On alloys and other crystals with few anions or none in our tests, it missed measured formation enthalpies by 0.05 eV per atom and volumes by 1.5% on average. Its competing phases and elements may have used any of our builds. Put on one zero, their energies agreed within 0.13 meV per atom in nine of ten, but about one magnetic run in fifty ended in another state."}, "notes": ["A learned potential took the relaxation's first steps, and DFT finished it. No distortion of lower symmetry was looked for, except any that an order of spins or orbitals brings, so the crystal may be unstable against one.", "The hull is built from a list of measured and predicted phases of these elements, in the same method. Most of those were relaxed by a learned potential and then loosely by DFT, which in a few left the potential's cell as it was.", "In our tests the cohesive energies of 22 transition metals missed by 0.4 eV per atom on average, and a compound carries its elements' errors in proportion.", "The states at the Fermi level are averaged over about 0.1 eV.", "A label such as Pd1 counts that element's sites, in the structure's order.", "The formation energy is relative to hcp Sc (ferromagnetic in r²SCAN, unlike the real metal; the moments lower that metal by about 40 meV per Sc atom), fcc Pd (ferromagnetic in r²SCAN, unlike the real metal; the moments lower that metal by about 10 meV per Pd atom) and diamond Ge.", "Our list of phases has no other structure of this formula, so none was compared."], "values": {"formation_energy_eV_per_atom": -0.815, "energy_above_hull_meV_per_atom": 57, "cohesive_energy_eV_per_atom": 4.87, "band_gap_eV": 0.0, "states_at_fermi_level_per_eV_per_atom": 0.58, "unenhanced_sommerfeld_coefficient_mJ_per_K2_per_mol_of_atoms": 1.36, "density_g_per_cm3": 9.08, "volume_Å3_per_atom": 15.87, "magnetic_order": "none", "dimensions_of_bonding": 3, "is_polar": false, "nearest_neighbours_Å": {"Pd–Ge": 2.59, "Sc–Pd": 2.74}, "neighbours": {"Sc": "10 Pd at 2.74 to 2.85 Å and 2 Ge at 3.09 Å [cuboctahedron]", "Pd1": "4 Sc at 2.76 Å, 2 Ge at 2.82 Å and 6 Pd (2 at 2.82 and 4 at 2.93 Å) [cuboctahedron]", "Pd2": "2 Ge at 2.59 Å, 4 Sc at 2.81 to 2.85 Å and 6 Pd (2 at 2.92 and 4 at 2.93 Å)", "Pd3": "4 Sc (2 at 2.74 and 2 at 2.78 Å), 1 Ge at 2.78 Å and 7 Pd (3 at 2.82, 2 at 2.92 and 2 at 2.93 Å) [cuboctahedron]", "Ge": "8 Pd (4 at 2.59, 2 at 2.78 and 2 at 2.82 Å) and 4 Sc at 3.09 Å [cuboctahedron]"}, "shortest_distances_of_other_pairs_Å": {"Sc–Sc": 3.75}, "lowest_mixture_of_other_formulas": [{"formula": "ScPd3", "space_group": "Pm-3m", "share_of_atoms": 0.5, "formation_energy_eV_per_atom": -0.867, "structure_is_from": "the Materials Project"}, {"formula": "ScPdGe", "space_group": "P-62m", "share_of_atoms": 0.281, "formation_energy_eV_per_atom": -0.973, "structure_is_from": "the Materials Project"}, {"formula": "ScPd5Ge", "space_group": "P4/mmm", "share_of_atoms": 0.219, "formation_energy_eV_per_atom": -0.754, "structure_is_from": "Alexandria"}], "energy_above_that_mixture_meV_per_atom": 57}, "structure": {"cell": {"a": 5.643, "b": 11.116, "c": 4.049}, "sites": [["Sc", "4g", 0.1903, 0.1391, 0], ["Pd", "2b", 0, 0, 0.5], ["Pd", "4g", 0.1915, 0.3915, 0], ["Pd", "4h", 0.0636, 0.7482, 0.5], ["Ge", "2d", 0, 0.5, 0.5]], "relaxed_in": "r²SCAN", "before_relaxation": {"source": "a calculated one from the Alexandria database", "space_group": "Pbam", "cell": {"a": 5.639, "b": 11.244, "c": 4.103}, "sites": [["Sc", "4g", 0.1869, 0.1398, 0], ["Pd", "2b", 0, 0, 0.5], ["Pd", "4g", 0.1877, 0.3921, 0], ["Pd", "4h", 0.0676, 0.7482, 0.5], ["Ge", "2d", 0, 0.5, 0.5]]}}, "notes_on_the_results": {"notes": ["No lower state came from starting with parallel spins."]}, "run_times": {"relaxation_and_ground_state": ["The learned potential PET-MAD, first guess at the structure, which DFT may not use (16 atoms): 14 s on 4 vCPUs (AMD EPYC).", "r²SCAN single point, 2 runs (16 atoms): 11 s (140 k-points, light settings) and 14 s (32 k-points, spin-polarised) on 4 vCPUs (AMD EPYC).", "r²SCAN single point, 3 runs (16 atoms): from 6 s (140 k-points, spin-polarised, light settings) to 23 s (378 k-points) on 16 vCPUs, summing to 41 s.", "r²SCAN relaxation, 2 runs (16 atoms): 14 s (168 k-points, 7 steps) and 20 s (378 k-points, 6 steps) on 16 vCPUs (AMD EPYC).", "r²SCAN single point with band energies (16 atoms, 180 k-points, bands at 170 k-points): 12 s on 16 vCPUs (AMD EPYC).", "Together these used 26 vCPU-minutes."]}}